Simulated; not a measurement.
{"formula": "Y2Ni3Si", "space_group": "R-3m", "property": "relaxed structure and formation energy", "method": {"name": "r²SCAN", "program": "dft", "known_error": "On alloys and other crystals with few anions or none in our tests, it missed measured formation enthalpies by 0.05 eV per atom and volumes by 1.5% on average. Its competing phases and elements may have used any of our builds. Put on one zero, their energies agreed within 0.13 meV per atom in nine of ten, but about one magnetic run in fifty ended in another state."}, "notes": ["A learned potential took the relaxation's first steps, and DFT finished it. No distortion of lower symmetry was looked for, except any that an order of spins or orbitals brings, so the crystal may be unstable against one.", "The hull is built from a list of measured and predicted phases of these elements, in the same method. Most of those were relaxed by a learned potential and then loosely by DFT, which in a few left the potential's cell as it was.", "In our tests the cohesive energies of 22 transition metals missed by 0.4 eV per atom on average, and a compound carries its elements' errors in proportion.", "The states at the Fermi level are averaged over about 0.1 eV.", "The formation energy is relative to hcp Y (ferromagnetic in r²SCAN, unlike the real metal; the moments lower that metal by about 40 meV per Y atom), ferromagnetic fcc Ni and diamond Si."], "structure": {"cell": {"a": 5.18, "c": 11.971}, "sites": [["Y", "6c", 0, 0, 0.3762], ["Ni", "9d", 0.5, 0, 0.5], ["Si", "3a", 0, 0, 0]], "relaxed_in": "r²SCAN", "before_relaxation": {"source": "a calculated one from the Alexandria database", "space_group": "R-3m", "cell": {"a": 5.22, "c": 12.061}, "sites": [["Y", "6c", 0, 0, 0.3752], ["Ni", "9d", 0.5, 0, 0.5], ["Si", "3a", 0, 0, 0]]}}, "values": {"formation_energy_eV_per_atom": -0.546, "energy_above_hull_meV_per_atom": 64, "cohesive_energy_eV_per_atom": 5.02, "band_gap_eV": 0.0, "states_at_fermi_level_per_eV_per_atom": 0.55, "unenhanced_sommerfeld_coefficient_mJ_per_K2_per_mol_of_atoms": 1.3, "density_g_per_cm3": 6.84, "volume_Å3_per_atom": 15.45, "magnetic_order": "none", "dimensions_of_bonding": 3, "is_polar": false, "nearest_neighbours_Å": {"Ni–Si": 2.49, "Y–Ni": 2.92}, "neighbours": {"Y": "9 Ni (3 at 2.92 and 6 at 2.98 Å), 4 Y (1 at 2.96 and 3 at 3.16 Å) and 3 Si at 3.03 Å", "Ni": "2 Si at 2.49 Å, 4 Ni at 2.59 Å and 6 Y (2 at 2.92 and 4 at 2.98 Å)", "Si": "6 Ni at 2.49 Å and 6 Y at 3.03 Å [icosahedron]"}, "lowest_mixture_of_other_formulas": [{"formula": "Y3Ni6Si2", "space_group": "Im-3m", "share_of_atoms": 0.611, "formation_energy_eV_per_atom": -0.635, "structure_is_from": "the Materials Project"}, {"formula": "YNi", "space_group": "Pnma", "share_of_atoms": 0.222, "formation_energy_eV_per_atom": -0.374, "structure_is_from": "the Materials Project"}, {"formula": "YNiSi", "space_group": "I4_1md", "share_of_atoms": 0.167, "formation_energy_eV_per_atom": -0.839, "structure_is_by_analogy": true}], "energy_above_that_mixture_meV_per_atom": 64}, "notes_on_the_results": {"notes": ["Another structure of this formula, one from Alexandria in space group P6_3/mmc, lies 38 meV per atom below the crystal. That structure has a formation energy of −0.584 eV per atom and 15.5 Å³ per atom, and is listed with 12 atoms in its primitive cell. On its own mesh of k-points, that structure's gap is zero in r²SCAN.", "No lower state came from starting with parallel or opposed spins."]}, "run_times": {"relaxation_and_ground_state": ["The learned potential PET-OMat, first guess at the structure, which DFT may not use (6 atoms): 9 s on 4 vCPUs (AMD EPYC).", "r²SCAN single point, 11 runs: from 6 s (6 atoms, 7×7×7 k-mesh, light settings) to 22 s (12 atoms, 242 k-points, spin-polarised, light settings) on 4 vCPUs (Intel Xeon), summing to 1.9 min.", "r²SCAN single point, 3 runs (12 atoms, spin-polarised, light settings): from 12 s (242 k-points) to 32 s (256 k-points) on 16 vCPUs (Intel Xeon), summing to 73 s.", "r²SCAN relaxation (6 atoms, 432 k-points, 6 steps): 11 s on 4 vCPUs (Intel Xeon).", "r²SCAN relaxation (6 atoms, 10×10×10 k-mesh, 4 steps): 16 s on 16 vCPUs (Intel Xeon).", "r²SCAN single point with band energies (6 atoms, 8×8×8 k-mesh, bands at 247 k-points): 15 s on 4 vCPUs (Intel Xeon).", "Together these used 34 vCPU-minutes."]}}